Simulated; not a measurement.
{"formula": "YPdAu2", "space_group": "Pmmn", "property": "relaxed structure and formation energy", "method": {"name": "r²SCAN", "program": "dft", "known_error": "On alloys and other crystals with few anions or none in our tests, it missed measured formation enthalpies by 0.05 eV per atom and volumes by 1.5% on average. Its competing phases and elements may have used one too. Put on one zero, their energies agreed within 0.13 meV per atom in nine of ten, but about one magnetic run in fifty ended in another state."}, "notes": ["A learned potential took the relaxation's first steps, and DFT finished it. No distortion of lower symmetry was looked for, except any that an order of spins or orbitals brings, so the crystal may be unstable against one.", "The values with spin–orbit coupling rest on a further run, with no atom moved. All the others leave it out.", "The hull is built from a list of measured and predicted phases of these elements, in the same method. Most of those were relaxed by a learned potential and then loosely by DFT, which in a few left the potential's cell as it was.", "In our tests the cohesive energies of 22 transition metals missed by 0.4 eV per atom on average, and a compound carries its elements' errors in proportion.", "The states at the Fermi level are averaged over about 0.1 eV.", "The formation energy is relative to hcp Y (ferromagnetic in r²SCAN, unlike the real metal; the moments lower that metal by about 40 meV per Y atom), fcc Pd (ferromagnetic in r²SCAN, unlike the real metal; the moments lower that metal by about 10 meV per Pd atom) and fcc Au.", "Our list of phases has no other structure of this formula, so none was compared."], "structure": {"origin_choice": 2, "cell": {"a": 5.005, "b": 5.655, "c": 5.317}, "sites": [["Y", "2a", 0.25, 0.25, 0.1502], ["Pd", "2b", 0.25, 0.75, 0.1769], ["Au", "4e", 0.25, 0.5023, 0.662]], "relaxed_in": "r²SCAN", "before_relaxation": {"source": "a calculated one, made by putting other elements into a structure from the Materials Project or the Crystallography Open Database and relaxing it with the learned potential PET-OMat", "space_group": "Pmmn", "origin_choice": 2, "cell": {"a": 5.025, "b": 5.707, "c": 5.344}, "sites": [["Y", "2a", 0.25, 0.25, 0.1501], ["Pd", "2b", 0.25, 0.75, 0.1731], ["Au", "4e", 0.25, 0.5025, 0.6618]]}}, "values": {"formation_energy_eV_per_atom": -0.815, "energy_above_hull_meV_per_atom": 3, "cohesive_energy_eV_per_atom": 4.58, "band_gap_eV": 0.0, "states_at_fermi_level_per_eV_per_atom": 0.34, "unenhanced_sommerfeld_coefficient_mJ_per_K2_per_mol_of_atoms": 0.8, "density_g_per_cm3": 13.0, "volume_Å3_per_atom": 18.81, "magnetic_order": "none", "formation_energy_with_spin_orbit_eV_per_atom": -0.824, "band_gap_with_spin_orbit_eV": 0.0, "states_at_fermi_level_with_spin_orbit_per_eV_per_atom": 0.35, "dimensions_of_bonding": 3, "is_polar": false, "nearest_neighbours_Å": {"Au–Au": 2.8, "Y–Pd": 2.83}, "neighbours": {"Y": "4 Pd (2 at 2.83 and 2 at 3.05 Å) and 8 Au (2 at 2.96, 4 at 3.04 and 2 at 3.07 Å) [anticuboctahedron]", "Pd": "4 Y (2 at 2.83 and 2 at 3.05 Å) and 8 Au (2 at 2.93, 4 at 3.01 and 2 at 3.08 Å) [anticuboctahedron]", "Au": "4 Au (1 at 2.80, 1 at 2.85 and 2 at 3.04 Å), 4 Pd (1 at 2.93, 2 at 3.01 and 1 at 3.08 Å) and 4 Y (1 at 2.96, 2 at 3.04 and 1 at 3.07 Å) [anticuboctahedron]"}, "lowest_mixture_of_other_formulas": [{"formula": "YAu3", "space_group": "Pmmn", "share_of_atoms": 0.6, "formation_energy_eV_per_atom": -0.759, "structure_is_from": "the Materials Project"}, {"formula": "Y2Pd5Au", "space_group": "Pbam", "share_of_atoms": 0.4, "formation_energy_eV_per_atom": -0.907, "structure_is_from": "Alexandria"}], "energy_above_that_mixture_meV_per_atom": 3}, "notes_on_the_results": {"notes": ["No lower state came from starting with parallel or opposed spins."]}, "run_times": {"relaxation_and_ground_state": ["The learned potential PET-MAD, first guess at the structure, which DFT may not use (8 atoms): 9 s on 4 vCPUs (AMD EPYC).", "r²SCAN single point, 9 runs (8 atoms): from 12 s (240 k-points, light settings) to 28 s (240 k-points, spin-polarised, light settings) on 4 vCPUs (AMD EPYC), summing to 2.7 min.", "r²SCAN single point, 4 runs (16 atoms, spin-polarised, light settings): from 12 s to 19 s (both of those: 120 k-points) on 16 vCPUs (AMD EPYC), summing to 59 s.", "r²SCAN relaxation (8 atoms, 240 k-points, 8 steps): 12 s on 16 vCPUs (AMD EPYC).", "r²SCAN single point with band energies (8 atoms, 300 k-points, bands at 270 k-points): 12 s on 16 vCPUs (AMD EPYC).", "r²SCAN single point with density of states (8 atoms, 128 k-points, 1,024-point k-mesh for the density of states): 23 s on 4 vCPUs (AMD EPYC).", "r²SCAN+SOC single point with density of states (8 atoms, 128 k-points, 1,024-point k-mesh for the density of states): 33 s on 16 vCPUs (AMD EPYC).", "Together these used 44 vCPU-minutes."]}}